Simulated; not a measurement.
{"formula": "Al2SiO5", "space_group": "P-1", "property": "point defect", "of": {"defect": "interstitial O"}, "method": {"name": "r²SCAN supercell at one k-point, searched from several starting structures in PBEsol, corrected for its size, and set against HSE06's band edges, with the energies of the states that are stable or nearly so from a larger supercell of 224 atoms", "program": "VASP 6.6.1, with our DFT code for the band edges and the permittivity, and pydefect 0.10.1 for the correction", "known_error": "This sort of defect wasn't checked systematically, but donors' levels deeper than 0.1 eV were 0.4 eV from measured ones on average, and anion vacancies' 0.6 eV; formation energies were 0.5 eV off for Schottky and Frenkel pairs, nearly all in halides, and a like calculation of neutral oxygen vacancies was 0.8 eV off; those tests had no larger supercell."}, "notes": ["Charges from +2 to −2 were calculated, in a supercell of 96 atoms whose images lie 9.6 Å apart. There, at one mean-value k-point, away from Γ, VASP relaxed 100 defect structures with PBEsol, and then, with r²SCAN, the best at each charge that the defect held. A relaxation stops, often at its first step in the second functional, once it is predicted to gain under 4 meV more in the first or 8 meV in the second, and that gain is counted. One that runs out of steps may have up to 50 meV left. The size correction (after Kumagai and Oba) uses a static permittivity of 7.7 to 8.3 by axis.", "The remaining notes are on the crystal's structure and ground state.", "The gap in r²SCAN is typically 20 to 30% too narrow, by our tests."], "caution": "Some of these results are doubtful; see the notes after them.", "values": {"host_band_gap_eV": 7.7, "stable_charges": [2, 1, 0, -2], "transition_levels": [{"charges": "+2/+1", "above_valence_band_eV": 0.26, "below_conduction_band_eV": 7.44}, {"charges": "+1/0", "above_valence_band_eV": 1.33, "below_conduction_band_eV": 6.37}, {"charges": "0/-2", "above_valence_band_eV": 3.9, "below_conduction_band_eV": 3.8}], "formation_energy_with_fermi_level_at_valence_band_top_eV": {"+2": 2.5, "+1": 2.76, "0": 4.09, "-1": 8.17, "-2": 11.88}, "formation_energy_with_fermi_level_in_mid_gap_eV": 4.09, "growth_for_these_energies": {"favours_the_defect": "most", "chemical_potentials_from_elements_at_0_K_eV": {"O": -1.1}, "in_equilibrium_with": ["O₂ gas at 1000 K and 1 bar"]}, "opposite_growth": {"chemical_potentials_from_elements_at_0_K_eV": {"O": -4.55}, "in_equilibrium_with": ["elemental Si", "solid Al₂O₃ from the Materials Project"], "adds_to_formation_energy_eV": 3.45}, "unpaired_electrons": {"+2": 0, "+1": 1, "0": 0, "-2": 0}, "capture_of_a_carrier": {"charge_before": -1, "captures": "electron", "zero_phonon_line_eV": 3.99, "relaxation_energy_eV": 3.24, "mean_phonon_energy_meV": null, "huang_rhys_factor": null, "classical_barrier_to_nonradiative_capture_eV": null, "emission_peak_if_radiative_eV": null, "emission_width_at_300_K_eV": null}}, "structure": {"cell": {"a": 5.572, "b": 7.126, "c": 7.851, "alpha": 74, "beta": 89.98, "gamma": 78.88}, "sites": [["Al", "2i", 0.042, 0.3246, 0.296], ["Al", "2i", 0.1405, 0.9004, 0.3864], ["Al", "2i", 0.3357, 0.1115, 0.083], ["Al", "2i", 0.4504, 0.7028, 0.6988], ["Si", "2i", 0.2065, 0.7037, 0.065], ["Si", "2i", 0.3106, 0.2912, 0.6684], ["O", "2i", 0.0344, 0.2911, 0.0533], ["O", "2i", 0.0711, 0.2823, 0.5547], ["O", "2i", 0.1392, 0.8785, 0.6307], ["O", "2i", 0.1669, 0.8914, 0.1524], ["O", "2i", 0.2558, 0.4983, 0.2309], ["O", "2i", 0.2555, 0.501, 0.7249], ["O", "2i", 0.3192, 0.1223, 0.3151], ["O", "2i", 0.3711, 0.1094, 0.8532], ["O", "2i", 0.4352, 0.7167, 0.9354], ["O", "2i", 0.4549, 0.7249, 0.4546]], "relaxed_in": "r²SCAN", "starting_structure": "a measured one from the Crystallography Open Database"}, "ground_state": {"method": "r²SCAN", "program": "our DFT code", "energy_above_hull_meV_per_atom": 0, "magnetic_order": "none"}, "notes_on_the_results": {"notes": ["Aligned by the mean electrostatic potential, HSE06's valence-band top lies 0.93 eV below r²SCAN's, and its conduction-band bottom 0.14 eV above r²SCAN's, whose gap is 6.63 eV with the supercell's settings. Unless it is said below, a deep level stays put while those edges move, so its depth changes by that edge's shift.", "With r²SCAN, VASP also relaxed the states that are stable or nearly so in a larger supercell, of 224 atoms whose images lie 13.2 Å apart, and corrected them likewise. That changed their energies by −0.03 eV at +2, −0.02 eV at +1, −0.02 eV at 0, −0.04 eV at −1 and −0.01 eV at −2. The results include those changes, while the structures, the relaxation that follows a capture and any other state's energy are the first cell's. Counting from the valence-band top, the first cell alone gave (+2/+1) at 0.25 eV; (+1/0) at 1.33 eV; (0/−2) at 3.89 eV.", "The level (0/−2) takes more than one electron at once (negative U), and there the charge −1 lies 0.19 eV higher.", "At a charge of −2, it has 2 Si at 1.69 Å and 1 Al at 1.86 Å. At a charge of 0, it has 1 O at 1.50 Å, 1 Si at 1.72 Å and 1 Al at 1.82 Å, and one O atom has moved 0.9 Å away from it. At a charge of +1, with one unpaired electron and 70% of the atoms' spin on two O, it has 1 O at 1.39 Å. At a charge of +2, it has 2 O at 1.47 Å.", "From its element at 0 K, whatever else that would form, it costs 1.10 eV less.", "At a charge of −1 the defect can capture an electron from the conduction-band bottom, which frees 3.99 eV. The atoms then rearrange, by 22.5 amu^½ Å in mass-weighted distance, and give 3.24 eV to phonons, so the emission peaks at 0.75 eV. Of that relaxation, 0.52 eV is the correction for the cell's size, mostly for the ions' polarisation beyond it. The motion and its forces are only those within the cell. An atom moves by 1.5 Å or more, so that distance is too long if a like site lies nearer. By the forces that set off that motion, the phonons' mean energy is 70 meV, and so the Huang–Rhys factor is 46. That makes the band 1.12 eV wide at half its height in the cold, and 1.20 eV at 300 K. The two states' parabolas cross 0.04 eV up, which is the classical barrier to capture without light. Any error in HSE06's gap passes into these energies. This capture is at the level (−1/−2), 3.71 eV above the valence-band top and 3.99 eV below the conduction-band bottom. That isn't among the levels above, since the state at a charge of −1 misses being stable by 0.19 eV where it comes nearest. In that state, with one unpaired electron and 86% of the atoms' spin on two O, it has 1 Si at 1.66 Å, 1 Al at 1.77 Å and 1 O at 1.95 Å, and one O atom has moved 1.1 Å away from it. One pair of parabolas doesn't describe so long a move, so the phonons' energy, the Huang–Rhys factor and the barrier can't be trusted. By these energies so much of what the capture frees goes to phonons that it would hardly give light, so its peak and width are only for information. In our tests in GaN, this method's emission peaks were 0.15 to 0.9 eV too low.", "That near the valence-band top, and at so high a charge, (+2/+1) may not lie in the gap at all, given the error of the correction for the cell's size.", "O₂ is taken as no richer than at 1000 K and 1 bar, and all else is at 0 K. With the Fermi level less than 1.76 eV below the conduction-band bottom its energy is below zero, so it would form until it had pushed the Fermi level back.", "The level (+2/+1) lies inside r²SCAN's own valence band, and would leave the gap if it moved with that edge to HSE06's. By this method, the last hole at a charge of +2 is bound hardly more deeply, if at all, than one that traps itself in the perfect crystal, which gains 0.80 eV with its self-interaction avoided. So it may belong or pass to the host, and that charge may not be stable. Each charge's spin was chosen at a k-point that splits degenerate levels, and in PBEsol unless another came close there, so a higher one may be the true one. Only its likeliest places were calculated, so a lower one may have been missed. Only the nearest neighbours are listed, so longer bonds may be left out. HSE06 often makes so wide a gap too narrow, by a few tenths of an eV or, in the widest, by over 2 eV, so levels may lie further from one edge or both than is given, and one just inside the true gap may be missed. The edges' error also passes into the formation energies of charged states, and of those with a shallow or localised carrier."]}, "run_times": {"this_property": ["Our DFT code, r²SCAN single point (32 atoms, 36 k-points): 6 s on 16 vCPUs (AMD EPYC).", "Our DFT code, HSE06 single point with band energies (32 atoms, 24 k-points, bands at 5 k-points): 2.2 min on 16 vCPUs (AMD EPYC).", "Our DFT code, r²SCAN single point with band energies (32 atoms, 72 k-points, bands at 4 k-points): 13 s on 16 vCPUs (AMD EPYC).", "Our DFT code, r²SCAN DFPT Γ-point phonons, permittivity and Born charges with their ground state (32 atoms, 36 k-points, further k-points of its own for the field's response): 88 s on 16 vCPUs (AMD EPYC).", "pydefect, finite-size charge corrections, 80 runs: 2 to 4 s each on 4 vCPUs, summing to 3.5 min.", "Its runs, timed or not, include those on the perfect crystal, and any on an element, but not those behind its hull of competing phases."]}}